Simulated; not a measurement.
{"formula": "TiFePtGa", "space_group": "F-43m", "property": "optical response and colour of a metal", "method": {"name": "r²SCAN", "program": "dft", "known_error": "In our tests on 21 metals, its reflectance near 633 nm missed the measured one by 4 percentage points in the median, but by 19 to 28 in copper, TiN and AuAl₂, and in an earlier test by 38 in VN."}, "notes": ["The spectrum is that of independent particles, without local fields or spin–orbit coupling. The free electrons' damping isn't calculated, but taken as 0.1 eV. The transitions between bands are smeared by 0.1 eV, and their lifetimes, which would smooth peaks and dips, are left out.", "A reflectance is a flat surface's at normal incidence, and the colour is that of its mirror reflection in daylight. They and ε are means over polarisations. The film is free-standing and has that mean ε, and the sunlight is AM1.5G. The sphere is far smaller than the wavelength, and a value for a range is a mean over photon energy. The dip is the lowest clear local minimum from 390 to 750 nm, and its place is only rough.", "These are the figures of the magnetic order that is given, and can change much with that order. The plasma energy and colour can be far off if the moments are false. Its magnetic order, with its orbitals, has less symmetry than the structure, and so adds to any difference between polarisations. Domains, or warmth, would average that part out.", "The lowest plasmon is taken as the first energy at which ε₁ rises through zero with an ε₂ under 2, or under 5 if that zero is sharp. The strongest peak of energy loss can lie far higher. Over 8 eV ε₁ often grazes zero, so the plasmon can be many eV wide, and another zero could have counted. Its energy hasn't been tested against measurement.", "The remaining notes are on the crystal's structure and ground state.", "r²SCAN puts the magnetic metals Cr, Fe and Co too low in energy beside many of their compounds, so one that has been made can seem unstable, most of all where that element is among its competing phases.", "r²SCAN can give a metal moments that are too large, or that the real one lacks, and can choose the wrong order."], "caution": "The crystal's structure or ground state is in some doubt; see the notes after the results.", "values": {"unscreened_plasma_energy_of_free_electrons_eV": 3.12, "polarisation_of_plasmon_and_onset": "in the direction in which the crystal conducts best", "lowest_plasmon_eV": 15.53, "interband_onset_eV": null, "reflectance_percent": {"450 nm": 54, "550 nm": 48, "633 nm": 48, "650 nm": 49}, "permittivity_at_633_nm": {"ε1": 5.8, "ε2": 18}, "dip_in_reflectance": {"wavelength_nm": 580, "reflectance_percent": 45}, "interband_ε2": {"0.5 eV": 54, "0.75 eV": 35, "1 eV": 26, "1.25 eV": 22, "1.5 eV": 24, "2 eV": 17, "3 eV": 18, "5 eV": 9.0}, "colour_CIELAB": {"L*": 75, "a*": -1, "b*": -5, "C*": 6}, "sunlight_absorbed_by_an_opaque_piece_percent": 47, "daylight_through_a_10_nm_film_percent": 22, "width_of_hyperbolic_range_eV": null, "absorption_of_a_small_sphere_in_water_um2_per_um3": {"400 to 700 nm": 11, "700 to 1350 nm": 4.7}, "mean_interband_ε2_from_800_to_2500_nm": 30}, "structure": {"cell": {"a": 6.073}, "sites": [["Ti", "4a", 0, 0, 0], ["Fe", "4c", 0.25, 0.25, 0.25], ["Pt", "4d", 0.75, 0.75, 0.75], ["Ga", "4b", 0.5, 0.5, 0.5]], "relaxed_in": "r²SCAN", "starting_structure": "a calculated one from the Open Quantum Materials Database"}, "ground_state": {"method": "r²SCAN", "program": "dft", "energy_above_hull_meV_per_atom": 61, "magnetic_order": "antiferromagnetic"}, "notes_on_the_results": {"notes": ["The free electrons' plasma energy is 3.12 eV (3.3 along b, 3.3 along a and 2.8 along c). The plasmon is given for light polarised in the direction in which the crystal conducts best. That polarisation's ε₁ first rises through zero at 0.63 eV, but with an ε₂ of 41 that is too damped to count as a plasmon. The lowest zero that is sharp, or has little loss, is the plasmon at 15.53 eV.", "Up to 8 eV, the mean ε₂ of the transitions between bands has local peaks of 54 at 0.5 eV and 26 at 2.5 eV. For light polarised in the direction in which the crystal conducts best, the ε₂ of the transitions between bands is already over 1 at 0.3 eV, the lowest energy that is looked at, so no onset is given. A clear window, in which it stays under 1 just above the plasmon, is looked for only where the plasmon lies under 5 eV.", "At 633 nm, depending on the polarisation, the reflectance runs from 45 to 49%, a contrast of 4 points.", "Between 0.5 and 5 eV, a small sphere of it in water absorbs with its most prominent peak at 2.00 eV, where its cross-section for each volume is 9.2 μm² per μm³ and ε is 5.7 + 18i for the polarisation that absorbs most. By 5 eV that cross-section has risen further, to 56. The sphere's plasmon needs ε₁ near −3.5 and a small ε₂.", "From 0.31 eV to 0.56 eV, ε₁ is negative for one polarisation and positive for another, and that is the widest of several such stretches. But to count as hyperbolic it has to be larger in size than ε₂ in both, and no such range is 0.05 eV wide. Within that stretch it comes nearest at 0.39 eV, where ε is −15 + 54i along a and 22 + 75i along c.", "The order of its spins splits polarisations that the structure makes alike, so its contrast between polarisations and any hyperbolic range may owe something to that order, and aren't given as values.", "The remaining notes are on the crystal's structure and ground state.", "In its magnetic order, a distortion strains the crystal by up to 0.5%, which is averaged out in the structure that is given."]}, "run_times": {"this_property": ["r²SCAN single point with independent-particle optics (8 atoms, 768 k-points, 384-point k-mesh for the optics, 126 bands, k·p interpolation between the k-points, spin-polarised): 3.6 min on 4 vCPUs (AMD EPYC)."]}}